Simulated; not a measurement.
{"formula": "Co3Ga", "space_group": "Pmmn", "property": "magnetocrystalline anisotropy and orbital moments", "method": {"name": "r²SCAN with spin–orbit coupling, in the projected form, by second variation, summed by tetrahedra, without the spins' canting", "program": "dft", "known_error": "On 20 ferromagnetic metals in our tests, given their measured structures and orders, it had the measured easy direction for 16 and the anisotropy constant within a factor of two for 10, but another order can reverse its sign. r²SCAN has no unique form for spins that can tilt. On 60 random magnets with small cells, in the DFT code but with smearing, older PAW data and coarser k-meshes, the spin–orbit part in its multicollinear form, which we trust less, differed from the projected form's by a median of 21%, and had the other sign for 6."}, "notes": ["The anisotropy field is 2K/M, the magnetic hardness is √(K/μ₀M²), and the bound on the energy product is for a coercivity as large as that field.", "The anisotropy is for 0 K, and includes the dipolar energy. We haven't tested the orbital moments against measurements.", "An element's sites are numbered as they come in the structure.", "The remaining notes are on the crystal's structure and ground state.", "r²SCAN puts the magnetic metals Cr, Fe and Co too low in energy beside many of their compounds, so one that has been made can seem unstable, most of all where that element is among its competing phases.", "r²SCAN can give a metal moments that are too large, or that the real one lacks, and can choose the wrong order."], "structure": {"origin_choice": 2, "cell": {"a": 4.163, "b": 4.951, "c": 4.408}, "sites": [["Co", "2a", 0.25, 0.25, 0.1628], ["Co", "4e", 0.25, 0.0037, 0.66], ["Ga", "2b", 0.25, 0.75, 0.1629]], "relaxed_in": "r²SCAN", "starting_structure": "a calculated one from the Open Quantum Materials Database"}, "values": {"anisotropy_constant_MJ_per_m3": 0.27, "anisotropy_energy_meV_per_magnetic_atom": 0.026, "easy_axis": "c", "hard_axis": "b", "direction_is_clear_of_the_k_point_error": true, "anisotropy_field_T": 0.56, "magnetic_hardness_parameter": 0.47, "bound_on_the_energy_product_kJ_per_m3": 302, "spin_magnetisation_T": 1.24, "orbital_moments_μB": {"spins along c": {"Co1": 0.074, "Co2": 0.077}, "spins along a": {"Co1": 0.067, "Co2": 0.073}}}, "ground_state": {"method": "r²SCAN", "program": "dft", "energy_above_hull_meV_per_atom": 60, "magnetic_order": "ferromagnetic"}, "notes_on_the_results": {"notes": ["Spin–orbit coupling is added to the collinear state by second variation. In r²SCAN the spin moments within atomic spheres are Co1 1.70, Co2 1.75, Ga −0.07 μB.", "The easiest direction is c. Spins along a cost 0.0259 meV per magnetic atom more, and along b, the hardest, 0.0788. The barrier between the first two is K = 0.275 MJ/m³, to within about 0.023 from the k-points and how they are summed.", "In meV per magnetic atom, the energy along a less that along c is made of +0.0235 from spin–orbit coupling in second variation with smearing, +0.0025 from removing the smearing and −0.0001 from the dipolar fields between the atoms (without a sample's shape). Half the change in each element's spin–orbit energy is Co +0.0270, Ga −0.0026. That splits what two elements cause together equally between them, and would add up to the first part if second order were exact.", "Orbital moments are means over a site's atoms, projected on orthogonalised (Löwdin) atomic orbitals, in second variation, and positive where parallel to the atom's spin.", "The dipolar part is summed over the spin density of the run without spin–orbit coupling. It leaves out each atom's field on itself, taking an atom to be all the points that lie nearest to it.", "In its projected form, r²SCAN sees the spin density only along the direction that is being tested, so a tilt of the spins away from that direction has no exchange field. Symmetry lets the spins cant when they lie along some of these directions. The projected form leaves out the energy of that canting, which can exceed the whole anisotropy, and reverse its sign.", "The finest k-mesh has 3,456 points. The directions' energies are summed on it by tetrahedra, which have no smearing but converge more slowly with the k-mesh. The density, the spin and orbital moments and the elements' shares have a Gaussian smearing of 0.1 eV. The PAW data and the cutoff, of 561 eV, are the defaults of the DFT code.", "The remaining notes are on the crystal's structure and ground state.", "Another structure of this formula, one built by analogy with a form of Fe₃Ga, in space group Fm-3m, lies 49 meV per atom below the crystal."]}, "run_times": {"this_property": ["r²SCAN single point (8 atoms, 432 k-points, spin-polarised): 43 s on 4 vCPUs (Intel Xeon).", "NumPy and SciPy, dipolar sum over the spin density: 5 s on 4 vCPUs (Intel Xeon).", "r²SCAN single point with force-theorem magnetic anisotropy, continued from the converged state (8 atoms, 432 k-points, 3,456-point k-mesh for the non-self-consistent bands, spin-polarised): 7.5 min on 4 vCPUs (Intel Xeon).", "Together these used 33 vCPU-minutes."]}}